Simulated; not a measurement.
{"formula": "Ag8Se6S", "space_group": "Pm-3", "property": "Bader charges", "method": {"name": "r²SCAN+rVV10, with Bader's analysis of the density", "program": "our DFT code", "known_error": "In our tests on over 100 crystals, our DFT code's and VASP's mean charges of an element differed by 0.01 e in the median, and by about 0.3 e at most, in perchlorates, where our DFT code's match a calculation with all the electrons."}, "notes": ["A Bader charge is not an oxidation state: in a salt it's usually smaller, and in an alloy it also counts how the atoms share the space.", "Our own script averages the atoms' charges, and gives any maximum of the density on a bond between two like atoms of a non-metal or metalloid to those atoms.", "The remaining notes are on the crystal's structure and ground state.", "r²SCAN+rVV10 puts Cu's and Ag's filled d levels too high, so such a compound's gap is typically 0.6 to 1.1 eV too narrow, and can close."], "structure": {"cell": {"a": 7.115}, "sites": [["Ag", "8i", 0.2169, 0.2169, 0.2169], ["Se", "6f", 0.33, 0, 0.5], ["S", "1a", 0, 0, 0]], "relaxed_in": "r²SCAN+rVV10", "starting_structure": "a calculated one from the Alexandria database"}, "values": {"mean_charges_e": {"Ag": 0.34, "Se": -0.33, "S": -0.76}, "mean_basin_volumes_Å3": {"Ag": 21.6, "Se": 26.6, "S": 19.7}}, "ground_state": {"method": "r²SCAN+rVV10", "program": "our DFT code", "energy_above_hull_meV_per_atom": 92, "magnetic_order": "none"}, "notes_on_the_results": {"notes": ["The basins leave out 2% of the cell, where the density is under 0.001 electrons per bohr³."]}, "run_times": {"this_property": ["Our DFT code, r²SCAN+rVV10 single point with Bader charges (15 atoms, 108 k-points): 40 s on 4 vCPUs (Intel Xeon)."]}}